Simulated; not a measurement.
{"formula": "C22H18Cr2HgO10", "space_group": "P-1", "property": "electric field gradients and quadrupole couplings", "method": {"name": "r²SCAN+rVV10", "program": "dft", "known_error": "These runs use's own PAW data, which differ from the ground state's."}, "notes": ["The gradients are for atoms at rest. Vzz is the tensor's principal value of largest size. A coupling is the size of eQVzz/h, for the isotope's tabulated quadrupole moment Q (Stone, IAEA, INDC(NDS)-0833, 2021). A site's number counts its element's sites in the structure's order.", "Spin–orbit coupling is left out, which can move the gradients at and beside Hg. In our tests it moved some heavy elements' by next to nothing, and Bi's in Bi₂Se₃ by over half.", "We haven't compared a gradient at Hg with measurement, so the known error doesn't cover it.", "Our tests had no ²H. Where water or a CH₃, NH₃ or NH₄ group turns, a measured coupling is an average, and can be far smaller.", "The remaining notes are on the crystal's structure and ground state.", "In a crystal of molecules, the gap in r²SCAN+rVV10 was typically 35 to 45% narrower than by G₀W₀ in our tests."], "caution": "Some of these results are doubtful; see the notes after them.", "structure": {"cell": {"a": 6.091, "b": 7.481, "c": 13.657, "alpha": 96.07, "beta": 98.97, "gamma": 113.2}, "sites": [["Cr", "2i", 0.1995, 0.1299, 0.8425], ["Hg", "1a", 0, 0, 0], ["H", "2i", 0.0207, 0.3096, 0.1593], ["H", "2i", -0.0147, 0.4875, 0.3737], ["H", "2i", 0.1806, 0.7595, 0.528], ["H", "2i", 0.2782, 0.1622, 0.2783], ["H", "2i", 0.2282, 0.4616, 0.4517], ["H", "2i", 0.2748, 0.5604, 0.3406], ["H", "2i", 0.446, 0.8611, 0.8255], ["H", "2i", 0.4797, 0.1048, 0.6913], ["H", "2i", 0.4628, 0.8329, 0.4873], ["C", "2i", -0.0266, 0.8712, 0.3898], ["C", "2i", 0.0517, 0.8019, 0.796], ["C", "2i", 0.0044, 0.748, 0.1407], ["C", "2i", 0.0789, 0.0107, 0.6823], ["C", "2i", 0.0843, 0.122, 0.2672], ["C", "2i", 0.1828, 0.555, 0.4034], ["C", "2i", 0.2989, 0.8892, 0.7858], ["C", "2i", 0.3168, 0.0175, 0.7159], ["C", "2i", 0.2646, 0.7597, 0.4631], ["C", "2i", 0.3889, 0.3754, 0.8232], ["C", "2i", 0.4428, 0.2053, 0.9564], ["O", "2i", 0.1261, 0.6619, 0.1409], ["O", "2i", 0.1755, 0.226, 0.5652], ["O", "2i", 0.2012, 0.884, 0.3991], ["O", "2i", 0.3861, 0.7425, 0.9787], ["O", "2i", 0.5069, 0.5315, 0.81]], "relaxed_in": "r²SCAN+rVV10", "starting_structure": "a measured one from the Crystallography Open Database"}, "values": {"sites": {"Cr": {"Vzz_1e21_V_per_m2": -5.05, "asymmetry": 0.95, "isotope": "53Cr", "quadrupole_coupling_size_MHz": 18.3, "highest_NQR_line_MHz": 10.4}, "Hg": {"Vzz_1e21_V_per_m2": -59.8, "asymmetry": 0.06, "Vzz_axis": "towards a neighbouring Cr", "isotope": "201Hg", "quadrupole_coupling_size_MHz": 559, "highest_NQR_line_MHz": 280}, "H1": {"Vzz_1e21_V_per_m2": 2.79, "asymmetry": 0.03, "isotope": "2H", "quadrupole_coupling_size_MHz": 0.193, "highest_NQR_line_MHz": 0.146}, "H2": {"Vzz_1e21_V_per_m2": 2.69, "asymmetry": 0.02, "isotope": "2H", "quadrupole_coupling_size_MHz": 0.186, "highest_NQR_line_MHz": 0.14}, "H3": {"Vzz_1e21_V_per_m2": 2.6, "asymmetry": 0.09, "isotope": "2H", "quadrupole_coupling_size_MHz": 0.18, "highest_NQR_line_MHz": 0.139}, "H4": {"Vzz_1e21_V_per_m2": 2.85, "asymmetry": 0.04, "isotope": "2H", "quadrupole_coupling_size_MHz": 0.197, "highest_NQR_line_MHz": 0.15}, "H5": {"Vzz_1e21_V_per_m2": 2.61, "asymmetry": 0.03, "isotope": "2H", "quadrupole_coupling_size_MHz": 0.18, "highest_NQR_line_MHz": 0.137}, "H6": {"Vzz_1e21_V_per_m2": 2.7, "asymmetry": 0.04, "isotope": "2H", "quadrupole_coupling_size_MHz": 0.187, "highest_NQR_line_MHz": 0.142}, "H7": {"Vzz_1e21_V_per_m2": 2.85, "asymmetry": 0.04, "isotope": "2H", "quadrupole_coupling_size_MHz": 0.197, "highest_NQR_line_MHz": 0.15}, "H8": {"Vzz_1e21_V_per_m2": 2.8, "asymmetry": 0.04, "isotope": "2H", "quadrupole_coupling_size_MHz": 0.193, "highest_NQR_line_MHz": 0.147}, "H9": {"Vzz_1e21_V_per_m2": 2.57, "asymmetry": 0.1, "isotope": "2H", "quadrupole_coupling_size_MHz": 0.178, "highest_NQR_line_MHz": 0.138}, "C1": {"Vzz_1e21_V_per_m2": 3.45, "asymmetry": 0.92}, "C2": {"Vzz_1e21_V_per_m2": 3.13, "asymmetry": 0.29}, "C3": {"Vzz_1e21_V_per_m2": -6.59, "asymmetry": 0.03}, "C4": {"Vzz_1e21_V_per_m2": 1.9, "asymmetry": 0.12}, "C5": {"Vzz_1e21_V_per_m2": 2.8, "asymmetry": 0.31}, "C6": {"Vzz_1e21_V_per_m2": 0.74, "asymmetry": 0.39}, "C7": {"Vzz_1e21_V_per_m2": 2.97, "asymmetry": 0.26}, "C8": {"Vzz_1e21_V_per_m2": 2.98, "asymmetry": 0.34}, "C9": {"Vzz_1e21_V_per_m2": 5.32, "asymmetry": 0.17}, "C10": {"Vzz_1e21_V_per_m2": -6.62, "asymmetry": 0.05}, "C11": {"Vzz_1e21_V_per_m2": -6.57, "asymmetry": 0.05}, "O1": {"Vzz_1e21_V_per_m2": 1.36, "asymmetry": 0.91, "isotope": "17O", "quadrupole_coupling_size_MHz": 0.84, "highest_NQR_line_MHz": 0.226}, "O2": {"Vzz_1e21_V_per_m2": -14.4, "asymmetry": 0.03, "isotope": "17O", "quadrupole_coupling_size_MHz": 8.89, "highest_NQR_line_MHz": 2.67}, "O3": {"Vzz_1e21_V_per_m2": 15.0, "asymmetry": 0.38, "isotope": "17O", "quadrupole_coupling_size_MHz": 9.26, "highest_NQR_line_MHz": 2.7}, "O4": {"Vzz_1e21_V_per_m2": 1.46, "asymmetry": 0.99, "isotope": "17O", "quadrupole_coupling_size_MHz": 0.905, "highest_NQR_line_MHz": 0.24}, "O5": {"Vzz_1e21_V_per_m2": 0.93, "asymmetry": 0.93, "isotope": "17O", "quadrupole_coupling_size_MHz": 0.579, "highest_NQR_line_MHz": 0.155}}}, "ground_state": {"method": "r²SCAN+rVV10", "program": "dft", "energy_above_hull_meV_per_atom": 313, "magnetic_order": "none"}, "notes_on_the_results": {"notes": ["Where the asymmetry is near 1, Vzz's sign and axis say little.", "The remaining notes are on the crystal's structure and ground state.", "Its volume ends 7% smaller than in the measured structure from which it began. The calculation leaves out thermal and zero-point expansion."]}, "run_times": {"this_property": ["r²SCAN+rVV10 single point with electric field gradients (53 atoms, 90 k-points): 95 s on 4 vCPUs (Intel Xeon)."]}}